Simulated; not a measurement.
{"material": "amorphous Sb₂₉Ge₂₆Te₂₄Se₂₁", "family": "infrared chalcogenide glasses", "design": {"base": "Se", "second": "Sb", "second_percent": 29, "third": "Te", "third_percent": 24, "fourth": "Ge", "fourth_percent": 26}, "nominal_atomic_percent": {"Ge": 26.0, "Sb": 29.0, "Se": 21.0, "Te": 24.0}, "method": "One cell of this glass, which learned potentials quenched from the melt and DFT then relaxed. One cell's values scatter about the glass's. The melts were cooled under a load, which was chosen to bring six trial glasses near their measured densities. So fast a quench leaves more disorder than a real glass has, and the composition may really crystallise or unmix. VASP then calculated the cells in r²SCAN+rVV10 at one k-point, without spin. A cell counts as relaxed if no force is over 0.15 eV/Å. A learned potential proposes how the ions follow a strain or a field, and directions in which it slides are pinned. That can leave one cell's modulus a fifth too high. The moduli are Voigt's averages, an upper bound. Neighbours are counted within 0.4 Å of the sum of their covalent radii but not across four-membered rings, and their means are over the atoms. The mean bond length averages each kind of bond's median. The formation energy is from the elements' crystals and molecules, whose runs had their own cutoff and k-meshes, with no correction. The electrons' responses are plain r²SCAN's. The spectrum is of independent electrons on a finer mesh, with the empty bands raised by HSE06's shift. Tauc's line is fitted where α is 100,000 to 400,000 per cm. The index is at 1550 nm, from that spectrum alone. The index leaves out the defects' absorption, below the Tauc gap or under 0.25 eV in r²SCAN. A nearly gapless cell's index can be a fifth from the others'.", "check_against_measurements": {"summary": "Against measurements on chalcogenide films and glasses, this method's mean error, and its root-mean-square error in a change, were: density 3% low and 4% (32 cases, and 1 with no value); Young's modulus 14% low and 20% (32 cases); index 7% high and 11% (18 cases); dielectric constant κ 4% high and 24% (8 cases, and 2 with no value); Tauc gap 22% low and 29% (27 cases). Over amorphous materials of all sorts, they were 1% high and 2% for 50 bond lengths, and 1% high and 13% for 53 coordination numbers. Between like materials the Tauc gap did no better than predicting no change. There were too few cases to judge dielectric constant κ. No formation energy or thermal conductivity was compared.", "properties": {"density": {"bar": "met", "least_change_taken_as_resolved": "10%"}, "Young's modulus": {"bar": "missed, with an error in a change of 20%, against a bar of 13% and 44% for predicting no change", "least_change_taken_as_resolved": "22%"}, "refractive index": {"bar": "missed, with an error in a change of 11%, against a bar of 3.5% and 22% for predicting no change", "least_change_taken_as_resolved": "13%"}, "mean bond length": {"bar": "missed, with an error in a change of 2.7% among films, against a bar of 2% and 22% for predicting no change", "least_change_taken_as_resolved": "4%"}, "mean coordination number": {"bar": "missed, with an error in a change of 13% (15% among films), against a bar of 10% and 69% for predicting no change", "least_change_taken_as_resolved": "17%"}}, "failed": {"Tauc gap, between like materials": "an error in a change of 29%, against a bar of 9% and 24% for predicting no change"}}, "atoms_in_the_cell": {"Ge": 25, "Sb": 28, "Se": 20, "Te": 23}, "density_g_per_cm3": 5.481, "youngs_modulus_gpa": 26.534, "mean_coordination": 2.938, "mean_bond_length_angstrom": 2.685, "formation_energy_ev_per_atom": -0.02, "static_dielectric_constant": 31.721, "refractive_index": 4.528, "tauc_gap_ev": 0.666, "bulk_modulus_gpa": 19.837, "shear_modulus_gpa": 10.389, "electronic_dielectric_constant": 16.047, "hse06_gap_between_levels_at_gamma_ev": 0.834, "failures": [], "structure_from_the_learned_potential": {"cubic_cell_side_angstrom": 14.311, "positions_angstrom": {"Ge": [[8.551, 6.927, 12.863], [8.943, 3.198, 4.731], [9.063, 1.007, 5.836], [7.738, 8.93, 1.84], [5.913, 11.036, 3.885], [13.166, 14.022, 9.051], [11.111, 9.388, 7.194], [2.915, 12.734, 5.158], [9.217, 3.159, 10.245], [0.81, 5.835, 9.71], [10.386, 5.283, 9.312], [13.646, 7.814, 9.657], [13.905, 4.194, 8.276], [4.151, 10.009, 2.531], [0.915, 1.926, 11.144], [7.532, 4.671, 6.214], [11.005, 13.089, 8.044], [8.076, 8.027, 4.187], [3.215, 11.924, 1.266], [12.815, 0.029, 13.008], [8.503, 0.558, 2.07], [11.251, 5.763, 3.105], [9.897, 11.884, 12.182], [8.904, 13.474, 9.314], [5.519, 8.983, 0.842]], "Sb": [[3.284, 8.148, 4.268], [1.817, 11.289, 8.682], [4.533, 14.286, 1.515], [11.324, 7.248, 10.91], [9.774, 9.24, 9.515], [3.794, 0.696, 13.095], [11.072, 12.604, 1.901], [7.026, 13.303, 0.329], [0.612, 5.887, 1.384], [13.093, 13.352, 3.868], [0.571, 9.145, 3.946], [5.606, 3.595, 7.785], [0.53, 8.709, 1.049], [7.273, 3.362, 13.431], [3.283, 11.33, 12.925], [4.551, 6.267, 8.196], [5.543, 11.562, 8.16], [3.26, 5.216, 10.579], [2.325, 8.626, 13.011], [6.09, 10.517, 13.074], [13.794, 1.497, 2.582], [0.811, 3.032, 13.612], [2.343, 0.552, 6.724], [4.954, 6.637, 14.059], [1.253, 11.951, 3.15], [2.018, 4.02, 4.898], [10.449, 7.496, 5.31], [11.923, 8.365, 0.418]], "Se": [[11.232, 0.868, 6.73], [1.84, 1.465, 3.698], [7.43, 11.743, 10.052], [0.22, 2.834, 6.436], [3.389, 3.233, 13.789], [5.245, 13.181, 4.648], [10.678, 0.773, 1.055], [10.899, 11.551, 6.221], [3.002, 10.662, 6.39], [11.924, 5.185, 7.441], [7.381, 5.877, 0.526], [8.854, 13.643, 4.153], [7.824, 11.282, 2.444], [9.149, 9.017, 14.217], [9.886, 14.292, 11.332], [11.811, 5.771, 0.646], [11.183, 3.464, 4.031], [2.758, 2.721, 9.761], [0.145, 13.366, 7.117], [11.378, 11.103, 10.293]], "Te": [[6.491, 0.641, 12.203], [12.282, 11.806, 13.736], [0.679, 0.126, 0.365], [6.283, 8.003, 11.657], [9.999, 3.498, 12.806], [13.846, 6.025, 3.994], [2.155, 6.378, 6.782], [7.327, 0.559, 7.758], [3.342, 5.929, 2.389], [3.993, 9.7, 9.696], [7.024, 9.768, 5.857], [13.916, 5.259, 12.019], [12.887, 2.325, 9.906], [8.616, 6.569, 7.699], [11.571, 9.38, 3.056], [0.488, 13.523, 11.164], [3.663, 13.57, 9.089], [7.413, 2.834, 2.645], [4.526, 2.643, 5.369], [6.398, 6.031, 4.311], [6.9, 4.55, 10.852], [13.73, 9.106, 7.39], [0.188, 9.581, 11.412]]}}, "structure_relaxed_by_dft": {"cubic_cell_side_angstrom": 14.343, "positions_angstrom": {"Ge": [[8.551, 7.002, 12.89], [8.833, 3.26, 4.757], [8.981, 1.066, 5.823], [7.734, 8.949, 1.93], [5.865, 11.08, 3.965], [12.953, 13.506, 9.31], [11.162, 9.468, 7.147], [2.856, 12.783, 5.182], [9.236, 3.17, 10.196], [0.791, 5.819, 9.699], [10.383, 5.313, 9.278], [13.644, 7.801, 9.683], [13.862, 4.097, 8.423], [4.129, 10.033, 2.58], [0.953, 1.988, 11.179], [7.468, 4.716, 6.269], [10.993, 13.093, 7.754], [8.091, 8.048, 4.269], [3.222, 11.931, 1.262], [13.014, 0.161, 12.966], [8.52, 0.647, 2.053], [11.171, 5.846, 3.146], [10.244, 11.797, 12.028], [8.89, 13.304, 9.103], [5.513, 8.971, 0.887]], "Sb": [[3.266, 8.107, 4.232], [1.706, 11.357, 8.675], [4.686, 14.228, 1.339], [11.298, 7.236, 10.963], [9.998, 9.416, 9.575], [4.132, 0.583, 12.906], [11.098, 12.7, 1.838], [7.259, 13.259, 0.32], [0.336, 5.941, 1.32], [13.116, 13.4, 3.832], [0.531, 9.116, 3.94], [5.586, 3.583, 7.881], [0.47, 8.823, 0.994], [7.409, 3.404, 13.429], [3.24, 11.202, 12.957], [4.563, 6.272, 8.28], [5.463, 11.446, 8.218], [3.207, 5.217, 10.677], [2.33, 8.472, 13.09], [6.04, 10.527, 13.144], [13.708, 1.659, 2.708], [1.17, 3.202, 13.606], [2.161, 0.512, 6.824], [4.902, 6.629, 14.125], [1.214, 11.975, 3.144], [1.948, 4.042, 4.97], [10.468, 7.48, 5.426], [11.824, 8.442, 0.365]], "Se": [[11.171, 0.895, 6.68], [1.772, 1.565, 3.727], [7.324, 11.72, 10.072], [0.137, 2.848, 6.479], [3.821, 3.106, 13.601], [5.182, 13.254, 4.667], [10.725, 0.871, 1.068], [10.76, 11.494, 5.968], [2.988, 10.713, 6.406], [11.96, 5.16, 7.46], [7.387, 5.928, 0.534], [8.796, 13.749, 4.125], [7.802, 11.303, 2.542], [9.133, 9.116, 14.323], [10.033, 14.145, 11.086], [11.808, 5.822, 0.638], [11.091, 3.567, 4.168], [2.729, 2.782, 9.728], [0.04, 13.188, 7.201], [11.954, 11.032, 10.308]], "Te": [[6.878, 0.624, 12.222], [12.462, 11.974, 13.776], [0.659, 0.427, 0.479], [6.347, 8.088, 11.658], [10.128, 3.519, 12.721], [13.789, 6.05, 4.037], [2.112, 6.436, 6.958], [7.295, 0.559, 7.762], [3.265, 5.938, 2.309], [3.892, 9.648, 9.755], [7.007, 9.797, 5.924], [14.062, 5.432, 12.204], [12.906, 2.186, 9.974], [8.607, 6.656, 7.698], [11.555, 9.395, 3.002], [0.913, 13.716, 11.529], [3.669, 13.576, 9.082], [7.379, 2.902, 2.607], [4.381, 2.552, 5.556], [6.369, 6.048, 4.306], [6.985, 4.646, 10.864], [13.806, 9.162, 7.378], [0.19, 9.5, 11.517]]}}, "run_times": ["melt and quench on a learned NEP in LAMMPS, and an anneal on PET-MAD-S 1.6, 6 runs (96 to 104 atoms): 1,191 to 1,298 s each on 4 vCPUs (AMD EPYC).", "r²SCAN+rVV10 relaxation in VASP, 6 runs (96 to 104 atoms): 728 to 2,302 s each on 16 vCPUs (AMD EPYC, Intel Xeon).", "r²SCAN response to a field in VASP, 3 runs (96 to 104 atoms): 2,495 to 3,236 s each on 16 vCPUs (AMD EPYC).", "r²SCAN+rVV10 force constants in VASP, 3 runs (96 to 104 atoms): 462 to 716 s each on 16 vCPUs (AMD EPYC, Intel Xeon).", "r²SCAN+rVV10 elastic constants in VASP, 6 runs (96 to 104 atoms): 684 to 1,491 s each on 16 vCPUs (AMD EPYC, Intel Xeon).", "HSE06 levels in VASP, 4 runs (96 to 104 atoms): 179 to 199 s each on 16 vCPUs (AMD EPYC).", "r²SCAN optical spectrum in VASP, 4 runs (96 to 104 atoms): 430 to 673 s each on 16 vCPUs (AMD EPYC, Intel Xeon).", "r²SCAN response to a field in VASP, with no result: 79 s on 16 vCPUs (AMD EPYC)."]}